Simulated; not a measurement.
{"formula": "K4La3NpTe8", "space_group": "R-3m", "property": "Mössbauer parameters", "of": {"nucleus": "237Np"}, "method": {"name": "r²SCAN+rVV10", "program": "dft", "known_error": "In our tests its isomer shifts missed 6 measured ones by 6 mm/s on average, of a range of 92."}, "notes": ["The parameters are for atoms at rest. They are calculated with harder PAW data than usual. Velocities are for the γ ray of 59.54 keV. The coupling is eQVzz, for the ground level's tabulated quadrupole moment Q of +3886 mb (Stone, IAEA, INDC(NDS)-0833, 2021).", "The isomer shift is against NpAl₂, from the density at the nucleus by a straight line that is fitted to the measured shifts of 6 sites. So few sites, of which only one is in a metal, make the known error itself unsure. The one of Np(VI) was missed by 16 mm/s when it was left out of the fit. We haven't compared this nucleus's calculated couplings with measured ones.", "Spin–orbit coupling is left out, which can move the gradients at and beside Np and Te. In our tests it moved some heavy elements' by next to nothing, and Bi's in Bi₂Se₃ by over half.", "The gradients are those of the magnetic state, whose order, uneven filling of the orbitals or slight distortion can give a site a gradient or an asymmetry that the structure's symmetry forbids.", "The remaining notes are on the crystal's structure and ground state.", "A partly filled 5f shell has several states in r²SCAN, and a calculation can end in one that is up to 0.1 eV per atom above the lowest, with another gap and another ranking of the magnetic orders.", "The ground state's moments on neptunium are the spins alone, without the orbital moments that spin–orbit coupling brings. The real moments on neptunium, and their order, may be quite different, or they may vanish.", "With moments on an open 5f shell, the gap in r²SCAN+rVV10 was typically one to two thirds of HSE06's in our tests, both without spin–orbit coupling, which may narrow them.", "With spin–orbit coupling a gap in r²SCAN+rVV10 is usually too narrow, so it needn't be nearer the real one than the gap without.", "r²SCAN+rVV10 can choose the wrong magnetic order, or give one to a crystal that really has none."], "caution": "The crystal's structure or ground state is in some doubt; see the notes after the results.", "structure": {"cell": {"a": 9.329, "c": 24.194}, "sites": [["K", "3a", 0, 0, 0], ["K", "9e", 0.5, 0, 0], ["La", "9d", 0.5, 0, 0.5], ["Np", "3b", 0, 0, 0.5], ["Te", "6c", 0, 0, 0.2406], ["Te", "18h", 0.1645, 0.8355, 0.5729]], "relaxed_in": "r²SCAN+rVV10", "starting_structure": "a calculated one from the Alexandria database"}, "values": {"sites": {"Np": {"isomer_shift_mm_per_s": 25, "quadrupole_coupling_mm_per_s": null}}}, "ground_state": {"method": "r²SCAN+rVV10", "program": "dft", "energy_above_hull_meV_per_atom": 0, "magnetic_order": "ferromagnetic", "kind_of_order_is_decided_in_this_method": false}, "notes_on_the_results": {"notes": ["At Np the calculation gives a quadrupole coupling eQVzz of +10.33 mm/s, from Vzz = +5.28 along c and η = 0, with Vzz in 10²¹ V/m².", "No quadrupole coupling is given as a value, since the f shell may be partly filled, and this calculation can't be relied on for which of its orbitals are filled.", "No hyperfine field is given, since at Np it usually comes mostly from the 5f electrons' orbital moment, which needs spin–orbit coupling.", "The remaining notes are on the crystal's structure and ground state.", "The magnetic order is undecided, since the states that were compared may fill their orbitals differently."]}, "run_times": {"this_property": ["r²SCAN+rVV10 single point with electric field gradients (16 atoms, 4×4×4 k-mesh, spin-polarised, 800 eV cutoff): 2.1 min on 16 vCPUs (AMD EPYC)."]}}